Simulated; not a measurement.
{"formula": "SmFeO3", "space_group": "Pnma", "property": "relaxed structure and ground state", "method": {"name": "rVV10", "program": "VASP 6.6.1", "in_general": "The crystal is relaxed with density functional theory in VASP, a plane-wave PAW code, using rVV10, a nonlocal van der Waals functional, with spin. DFT starts from a learned potential's guess (PET-MAD or PET-OMat) where that lies near the starting structure, and from the starting structure too where the guess goes far. A few collinear magnetic orders are tried wherever a moment survives, and the relaxation keeps the starting symmetry unless such an order lowers it. All this is at 0 K, for perfectly ordered crystals, without zero-point energy, spin–orbit coupling or a Hubbard U. VASP gives the energies, forces and stresses, and our own optimiser moves the atoms and the cell, with the stress corrected for the finite cutoff.", "caveats": ["Sm's empty 4f level may really lie below the conduction band, and narrow the gap.", "Holding 4f in the core can leave false steps in formation energy against La and Lu, which keep it in the valence. We haven't measured them in rVV10. A frozen 4f shell overstates the lanthanides' contraction. In our r²SCAN tests against measured cells, insulators' volumes were typically 2% too large with Pr or Nd and 1 to 2% too small with Dy to Tm, against 0.5% too large with Y, La or Lu.", "This functional's exchange is a GGA's, which makes a magnetic insulator's gap far too narrow, or closes it. In our test rev-vdW-DF2 gave NiCl₂ 1.0 eV, where HSE06 gave 4.2.", "Our PAW files hold the 4f electrons of Sm in the core, as those of a trivalent ion, so its 4f moments and levels are left out unless a method treats that shell by name."]}, "notes": ["Sm is calculated as trivalent, with its 4f electrons held in the core, so their moment and levels are left out.", "This functional's exchange is a GGA's, which makes a magnetic insulator's gap far too narrow, or closes it. In our test rev-vdW-DF2 gave NiCl₂ 1.0 eV, where HSE06 gave 4.2."], "structure": {"cell": {"a": 5.732, "b": 7.739, "c": 5.416}, "sites": [["Sm", "4c", 0.0662, 0.25, 0.5162], ["Fe", "4a", 0, 0, 0], ["O", "4c", 0.4692, 0.25, 0.4017], ["O", "8d", 0.1981, 0.5509, 0.3019]], "relaxed_in": "rVV10", "starting_structure": "a measured one from the Crystallography Open Database", "before_relaxation": {"space_group": "Pnma", "cell": {"a": 5.592, "b": 7.706, "c": 5.398}, "sites": [["Sm", "4c", 0.0555, 0.25, 0.5147], ["Fe", "4a", 0, 0, 0], ["O", "4c", 0.474, 0.25, 0.408], ["O", "8d", 0.199, 0.545, 0.303]]}}, "values": {"volume_Å3_per_atom": 12.01, "density_g_per_cm3": 7.03, "formation_energy_eV_per_atom": -2.58, "band_gap_eV": 0.49, "least_direct_gap_eV": 0.49, "magnetic_order_without_4f_moments": "antiferromagnetic", "net_spin_moment_without_4f_moments_μB_per_formula_unit": 0.0, "largest_atomic_spin_moment_without_4f_moments_μB": 3.5}, "measured": ["Measured at an unlisted temperature: a = 5.592 Å, b = 7.706 Å and c = 5.398 Å (Sangaletti et al., Journal of the European Ceramic Society 21, 719, 2001; COD 1526441). The relaxed volume is 3.3% larger. In the measured cell, the relaxed fractional coordinates put every atom within 0.06 Å of its measured place."], "notes_on_the_results": {"notes": ["Relaxed SmFeO₃: space group Pnma, 20 atoms in the primitive cell, 12.01 Å³ per atom, 7.03 g/cm³", "Neighbours: Sm has 8 O at 2.33 to 2.71 Å [1 more O at 3.20 Å]. Fe has 6 O (2 at 2.01, 2 at 2.03 and 2 at 2.07 Å) [FeO₆ octahedron]. O1 has 2 Fe at 2.01 Å (148° apart) and 2 Sm at 2.33 and 2.39 Å. O2 has 2 Fe at 2.03 and 2.07 Å (148° apart) and 3 Sm (1 at 2.38, 1 at 2.57 and 1 at 2.71 Å). The shortest Sm–Fe distance is 3.15 Å, Sm–Sm 3.82 Å and Fe–Fe 3.87 Å.", "Formation energy: −2.580 eV per atom, from rhombohedral Sm (space group R-3m), ferromagnetic bcc Fe (space group Im-3m) and O₂ molecules.", "Holding 4f in the core can leave false steps in formation energy against La and Lu, which keep it in the valence. We haven't measured them in rVV10. A frozen 4f shell overstates the lanthanides' contraction. In our r²SCAN tests against measured cells, insulators' volumes were typically 2% too large with Pr or Nd and 1 to 2% too small with Dy to Tm, against 0.5% too large with Y, La or Lu. Sm's empty 4f level may really lie below the conduction band, and narrow the gap.", "Magnetism: antiferromagnetic, with no net moment. Spins are opposed in all of the Fe–Fe pairs at 3.87 Å and in all at 3.94 Å. The spins form alternating (110) layers, 2.3 Å apart. The pairs that O bridges at over 140° are Fe–O–Fe at 3.87 Å (148°) and 3.94 Å (148°), all opposed. The moments within atomic spheres, whose radii are about 0.4 of each atom's shortest bond and so grow with it, are Fe ±3.50 μB. Sm's 4f moment is left out, since its 4f electrons are held in the core.", "This is the lowest state found from 30 collinear starts. On one structure close to the final one, rougher runs with fewer k-points give the states these energies in meV per Fe, by the share of Fe–Fe pairs that are opposed: this order (all at 3.87 Å and all at 3.94 Å), −182; none at 3.87 Å and all at 3.94 Å, −88; half at 3.87 Å and half at 3.94 Å, −34; none at 3.87 Å and half at 3.94 Å, −33; parallel, 0. With each relaxed and with the full k-points, this state lies 131 meV per Fe below parallel spins. The list leaves out further states, from −23 up. In the list, the states at −88, −34, −33 and 0 are metals.", "Band gap (rVV10): 0.49 eV, direct, at the zone-boundary point k = (0, 0.5, 0.5). Here k is in the reciprocal axes of the conventional cell."]}, "run_times": {"this_calculation": ["VASP, rVV10 single point, 38 runs: from 75 s (20 atoms, 72 k-points, light settings) to 16 min (40 atoms, 36 k-points, spin-polarised, light settings) on 32 vCPUs, summing to 3.4 h.", "The learned potential PET-OMat, finite-difference Hessian to precondition DFT's relaxation, 4 runs (20 atoms): 7 to 11 s each on 4 vCPUs (AMD EPYC), summing to 38 s.", "VASP, rVV10 relaxation, 4 runs (20 atoms, spin-polarised): from 9.5 min (54 k-points, 4 steps) to 31 min (96 k-points, 5 steps) on 32 vCPUs, summing to 69 min.", "VASP, rVV10 single point with band energies (20 atoms, 90 k-points, bands at 171 k-points, spin-polarised): 20 min on 32 vCPUs (AMD EPYC).", "Together these used 156 vCPU-hours."]}}